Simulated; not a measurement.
{"formula": "MgZn4O5", "space_group": "P3m1", "property": "Raman spectrum", "method": {"name": "harmonic modes at Γ, from force constants, Born charges and Raman tensors by perturbation theory in r²SCAN, with Placzek's formula for a powder's areas at 532 nm and 300 K, off resonance", "program": "The DFT code, with our own scripts for the modes, their symmetries and their areas", "known_error": "In our tests on 40 insulators, half of 110 measured Raman lines were met within 1.4%, and nine in ten within 7%; the line of largest area was the one that is measured strongest in 8 of 10 crystals (whose spectra we took from memory), and no efficiency was set against a measured one."}, "notes": ["Strongest means of largest area. Widths aren't calculated, and a narrow line may stand taller.", "Only a few kinds of bond are examined in naming a mode's motion, so it may also stretch others.", "Polar modes are given at their transverse frequencies, with only the Raman area that is scattered within about 15 cm⁻¹ of those. Their longitudinal and oblique waves scatter at other frequencies, and are left out of the lines, the total and the shares.", "Stability away from Γ wasn't calculated.", "The remaining notes are on the crystal's structure and ground state.", "The gap of an oxide of Zn, Cd, In or tetravalent Sn in r²SCAN is often half the real one."], "caution": "Some of these results are doubtful; see the notes after them.", "structure": {"cell": {"a": 3.245, "c": 25.895}, "sites": [["Mg", "1a", 0, 0, 0], ["Mg", "1a", 0, 0, 0.1993], ["Zn", "1a", 0, 0, 0.3981], ["Zn", "1a", 0, 0, 0.5985], ["Zn", "1a", 0, 0, 0.799], ["Zn", "1b", "1/3", "2/3", 0.0984], ["Zn", "1b", "1/3", "2/3", 0.2978], ["Zn", "1b", "1/3", "2/3", 0.4983], ["Zn", "1b", "1/3", "2/3", 0.6988], ["Zn", "1b", "1/3", "2/3", 0.8992], ["O", "1a", 0, 0, 0.1229], ["O", "1a", 0, 0, 0.3215], ["O", "1a", 0, 0, 0.522], ["O", "1a", 0, 0, 0.7224], ["O", "1a", 0, 0, 0.9235], ["O", "1b", "1/3", "2/3", 0.0221], ["O", "1b", "1/3", "2/3", 0.2214], ["O", "1b", "1/3", "2/3", 0.4218], ["O", "1b", "1/3", "2/3", 0.6222], ["O", "1b", "1/3", "2/3", 0.8227]], "relaxed_in": "r²SCAN", "starting_structure": "a calculated one from the Materials Project"}, "values": {"lines_allowed_by_symmetry": 38, "strongest_line_cm-1": 92, "strongest_line_percent_of_area": 24, "strongest_line_efficiency_1e-9_per_cm_per_sr": 19, "total_efficiency_1e-9_per_cm_per_sr": 80, "lines": [{"frequency_cm-1": 35, "symmetry": "E", "area_percent_of_strongest": null, "kinetic_energy_and_motion": "Zn 77%, O 20%"}, {"frequency_cm-1": 36, "symmetry": "E", "area_percent_of_strongest": null, "kinetic_energy_and_motion": "Zn 69%, O 22%"}, {"frequency_cm-1": 63, "symmetry": "E", "area_percent_of_strongest": 2, "kinetic_energy_and_motion": "Zn 80%, O 18%"}, {"frequency_cm-1": 65, "symmetry": "E", "area_percent_of_strongest": 6, "kinetic_energy_and_motion": "Zn 76%, O 19%"}, {"frequency_cm-1": 81, "symmetry": "E", "area_percent_of_strongest": "<1", "kinetic_energy_and_motion": "Zn 84%, O 16%"}, {"frequency_cm-1": 83, "symmetry": "A1", "area_percent_of_strongest": 42, "kinetic_energy_and_motion": "Zn 77%, O 20%"}, {"frequency_cm-1": 86, "symmetry": "E", "area_percent_of_strongest": "<1", "kinetic_energy_and_motion": "Zn 81%, O 16%"}, {"frequency_cm-1": 87, "symmetry": "A1", "area_percent_of_strongest": "<1", "kinetic_energy_and_motion": "Zn 68%, O 22%"}, {"frequency_cm-1": 92, "symmetry": "E", "area_percent_of_strongest": 100, "kinetic_energy_and_motion": "Zn 85%"}, {"frequency_cm-1": 120, "symmetry": "E", "area_percent_of_strongest": 1, "kinetic_energy_and_motion": "Mg 50%, O 33%, Zn 16%"}, {"frequency_cm-1": 128, "symmetry": "E", "area_percent_of_strongest": 52, "kinetic_energy_and_motion": "Mg 43%, O 30%, Zn 27%"}, {"frequency_cm-1": 154, "symmetry": "A1", "area_percent_of_strongest": "<1", "kinetic_energy_and_motion": "Zn 83%, O 15%"}, {"frequency_cm-1": 165, "symmetry": "A1", "area_percent_of_strongest": 5, "kinetic_energy_and_motion": "Zn 77%, O 16%"}, {"frequency_cm-1": 210, "symmetry": "A1", "area_percent_of_strongest": "<1", "kinetic_energy_and_motion": "Zn 90%"}, {"frequency_cm-1": 230, "symmetry": "A1", "area_percent_of_strongest": "<1", "kinetic_energy_and_motion": "Zn 87%"}, {"frequency_cm-1": 250, "symmetry": "A1", "area_percent_of_strongest": "<1", "kinetic_energy_and_motion": "Zn 97%"}, {"frequency_cm-1": 301, "symmetry": "A1", "area_percent_of_strongest": "<1", "kinetic_energy_and_motion": "Mg 50%, Zn 26%, O 24%"}, {"frequency_cm-1": 324, "symmetry": "A1", "area_percent_of_strongest": 24, "kinetic_energy_and_motion": "Zn 41%, Mg 34%, O 26%"}, {"frequency_cm-1": 397, "symmetry": "E", "area_percent_of_strongest": 1, "kinetic_energy_and_motion": "O 81%, Zn 19%; stretches Zn–O"}, {"frequency_cm-1": 400, "symmetry": "E", "area_percent_of_strongest": 2, "kinetic_energy_and_motion": "O 81%, Zn 19%; stretches Zn–O"}, {"frequency_cm-1": 401, "symmetry": "A1", "area_percent_of_strongest": 1, "kinetic_energy_and_motion": "O 68%, Mg 19%; stretches Zn–O"}, {"frequency_cm-1": 404, "symmetry": "E", "area_percent_of_strongest": 12, "kinetic_energy_and_motion": "O 84%, Zn 16%; stretches Zn–O"}, {"frequency_cm-1": 405, "symmetry": "E", "area_percent_of_strongest": 8, "kinetic_energy_and_motion": "O 82%, Zn 18%; stretches Zn–O"}, {"frequency_cm-1": 412, "symmetry": "E", "area_percent_of_strongest": 3, "kinetic_energy_and_motion": "O 83%, Zn 17%; stretches Zn–O"}, {"frequency_cm-1": 419, "symmetry": "E", "area_percent_of_strongest": 4, "kinetic_energy_and_motion": "O 84%, Zn 16%; stretches Zn–O"}, {"frequency_cm-1": 424, "symmetry": "E", "area_percent_of_strongest": 2, "kinetic_energy_and_motion": "O 85%; stretches Zn–O"}, {"frequency_cm-1": 428, "symmetry": "E", "area_percent_of_strongest": 30, "kinetic_energy_and_motion": "O 86%; stretches Zn–O"}, {"frequency_cm-1": 540, "symmetry": "A1", "area_percent_of_strongest": "<1", "kinetic_energy_and_motion": "O 98%; stretches Zn–O"}, {"frequency_cm-1": 542, "symmetry": "E", "area_percent_of_strongest": 9, "kinetic_energy_and_motion": "O 62%, Mg 38%; stretches Mg–O"}, {"frequency_cm-1": 542, "symmetry": "A1", "area_percent_of_strongest": 2, "kinetic_energy_and_motion": "O 95%; stretches Zn–O"}, {"frequency_cm-1": 543, "symmetry": "E", "area_percent_of_strongest": 11, "kinetic_energy_and_motion": "O 62%, Mg 38%; stretches Mg–O"}, {"frequency_cm-1": 544, "symmetry": "A1", "area_percent_of_strongest": 2, "kinetic_energy_and_motion": "O 94%; stretches Zn–O"}, {"frequency_cm-1": 549, "symmetry": "A1", "area_percent_of_strongest": 7, "kinetic_energy_and_motion": "O 87%; stretches Zn–O"}, {"frequency_cm-1": 550, "symmetry": "A1", "area_percent_of_strongest": 8, "kinetic_energy_and_motion": "O 89%; stretches Zn–O"}, {"frequency_cm-1": 555, "symmetry": "A1", "area_percent_of_strongest": 25, "kinetic_energy_and_motion": "O 85%; stretches Zn–O"}, {"frequency_cm-1": 558, "symmetry": "A1", "area_percent_of_strongest": 5, "kinetic_energy_and_motion": "O 87%; stretches Zn–O"}, {"frequency_cm-1": 614, "symmetry": "A1", "area_percent_of_strongest": 43, "kinetic_energy_and_motion": "O 68%, Mg 26%"}, {"frequency_cm-1": 646, "symmetry": "A1", "area_percent_of_strongest": 6, "kinetic_energy_and_motion": "O 65%, Mg 34%; stretches Mg–O and Zn–O"}], "optical_modes_by_where_symmetry_allows_them": {"Raman and infrared": "19A1 + 19E"}, "mean_electronic_permittivity": 3.95}, "ground_state": {"method": "r²SCAN", "program": "dft", "energy_above_hull_meV_per_atom": 22, "magnetic_order": "none"}, "notes_on_the_results": {"notes": ["Its lines under 50 cm⁻¹ aren't counted among the strongest, in the shares or in the efficiencies. They lie close to the laser's own line, and their areas go nearly as the inverse square of an unsure frequency. As calculated, and in percent of the strongest line above 50 cm⁻¹, those areas are 11 at 35 and 1 at 36 cm⁻¹.", "For the three strongest lines above 50 cm⁻¹, the sites with at least 15% of the kinetic energy are: Zn2 (21%), Zn7 (19%) and Zn6 (17%) in the E line at 92 cm⁻¹; Mg1 (24%), Mg2 (19%) and Zn4 (19%) in the E line at 128 cm⁻¹; O6 (17%) in the A1 line at 614 cm⁻¹. An element's sites are numbered in the structure's order.", "With a least direct gap of only 1.46 eV in r²SCAN, the Raman strengths are rough, and in our test a gap of 1.2 eV gave ZnO the wrong strongest line. They grow fast as a gap narrows, so any error in the gap shows in them, and a laser of 2.33 eV that is near the real gap, or above it, gives other strengths, by resonance."]}, "run_times": {"this_property": ["r²SCAN DFPT Γ-point phonons, permittivity and Born charges with their ground state (20 atoms, 144 k-points, further k-points of its own for the field's response): 92 s on 16 vCPUs (AMD EPYC).", "r²SCAN DFPT Raman tensors and χ⁽²⁾ with their ground state (20 atoms, 49 k-points, 392-point k-mesh for the density and further k-points of its own for the field's response): 10 min on 16 vCPUs (AMD EPYC).", "Together these used 3.1 vCPU-hours."]}}